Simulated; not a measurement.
{"formula": "CuInS2", "space_group": "I-42d", "property": "the optical frequencies, with the atoms that move in each", "method": {"name": "lattice dynamics at Γ, starting from the crystal as relaxed in revPBE+D3", "program": "our DFT code", "run_in": "revPBE+D3", "as_run": ["Our DFT code calculated the vibrations at Γ by perturbation theory in revPBE+D3, for the relaxed crystal."], "in_general": "The harmonic frequencies at the zone centre of the primitive cell are calculated in the ground state's own method and magnetic order, for a metal or an insulator. They leave out the longitudinal shift, anharmonicity and the rest of the zone, so they can't show that a crystal is stable. Against 15 or more crystals' measurements, r²SCAN's and HSE06's highest frequency was typically 2 or 3% off, more if soft. Our DFT code gives the force constants, or VASP the forces on displaced atoms, from which our own scripts take them. The scripts impose the crystal's symmetry and the acoustic sum rule, and find the modes."}, "notes": ["Our DFT code calculated the vibrations at Γ by perturbation theory in revPBE+D3, for the relaxed crystal."], "structure": {"cell": {"a": 5.481, "c": 11.048}, "sites": [["Cu", "4a", 0, 0, 0], ["In", "4b", 0, 0, 0.5], ["S", "8d", 0.2185, 0.25, 0.125]], "relaxed_in": "revPBE+D3", "starting_structure": "a measured one from the Crystallography Open Database"}, "values": {"lowest_optical_vibration_at_Γ_in_cm⁻¹": 64, "highest_vibration_at_Γ_without_the_longitudinal_shift_in_cm⁻¹": 330}, "notes_on_the_results": {"notes": ["Optical vibrations at Γ in cm⁻¹, each with the element that has the largest share of its kinetic energy: 64 (×2, 53% Cu), 74 (50% Cu), 80 (×2, 55% In), 90 (49% In), 150 (×2, 70% Cu), 164 (60% Cu), 251 (72% S), 260 (×2, 75% S), 293 (100% S), 294 (100% S), 306 (×2, 82% S), 315 (×2, 84% S), 316 (100% S), 325 (88% S), 330 (86% S). In a polar crystal these are the transverse frequencies.", "Each element's frequency in cm⁻¹, if one of its atoms moved in every primitive cell, all in step, with the other atoms held, as a root mean square over sites and directions: Cu 137, In 149 and S 279. The root mean square of all the frequencies at Γ, with the three acoustic ones as zero, is 222 cm⁻¹."]}, "run_times": {"this_calculation": ["Our DFT code, revPBE+D3 DFPT Γ-point phonons with their ground state (8 atoms, 245 k-points): 54 s on 16 vCPUs (Intel Xeon)."]}}